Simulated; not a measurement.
{"formula": "TlNpVO6", "space_group": "C2", "property": "orbital make-up of the electronic states", "method": {"name": "r²SCAN+U (U = 1 eV on Np and 1 eV on V), with Löwdin's projections of the states", "program": "dft", "known_error": "We haven't tested it with a U on an f shell, and without a U another choice of orbitals often changes a share by 10 to 60% of itself, and typically moves a centre by 0.1 eV, or by 0.3 for an early metal's d and 0.7 for a metal's p."}, "notes": ["The DFT code projects the states on free atoms' orbitals, made orthogonal by Löwdin's method, and our own script averages over energy, so counts and shares are approximate.", "A shell's centre is the mean energy of the middle 80% of its filled states, over all its element's atoms, and its marks are the means around their 10% and 90% points. Its count includes its share of the bonds, so a formally empty shell has one too.", "What a shell has below the lowest energy that is counted, as in the 2s bands of N, O and F, is left out, so its count can be short.", "Energies are from the valence-band top, and states are counted down to −12 eV, or −17 for Tl 6s. A shell may have gaps between its marks, so its centre is a mean and needn't be a level. Weight in a distant band can pull a mark far out, and the centre too.", "The U lowers the filled states of the shell that it acts on and raises the empty ones, so these figures depend on its size.", "In reality the 5f states of Np are much changed by spin–orbit coupling and by correlation, which are left out, so their figures are only a rough guide.", "The shares of the highest filled and the lowest empty state are means over any states that are degenerate with them. Those within 0.3 eV can differ, since a flatter band nearby can outweigh that state.", "The rest of the states lies in shells that aren't named, such as most elements' outer s, or in no orbital, as between the atoms. Most metals' empty p shells aren't projected on, so their neighbours' counts and shares take in part of that weight.", "The d shell of Np is wide enough to take in part of the neighbours' states, so its weight in the filled states can be too high.", "These states are calculated without spin–orbit coupling, which would split Tl 6p.", "The remaining notes are on the crystal's structure and ground state.", "The ground state's moments on neptunium are the spins alone, without the orbital moments that spin–orbit coupling brings. The real moments on neptunium, and their order, may be quite different, or they may vanish.", "With spin–orbit coupling a gap in r²SCAN+U is usually too narrow, so it needn't be nearer the real one than the gap without.", "r²SCAN+U can choose the wrong magnetic order, or give one to a crystal that really has none."], "caution": "The crystal's structure or ground state is in some doubt; see the notes after the results.", "structure": {"cell": {"a": 5.001, "b": 11.142, "c": 5.946, "beta": 96}, "sites": [["Tl", "2a", 0, 0, 0], ["Np", "2b", 0, 0.709, 0.5], ["V", "2b", 0, 0.4296, 0.5], ["O", "4c", 0.1435, 0.5317, 0.3372], ["O", "4c", 0.2516, 0.7097, 0.7336], ["O", "4c", 0.2452, 0.8494, 0.3468]], "relaxed_in": "r²SCAN+U (U = 1 eV on Np and 1 eV on V)", "starting_structure": "a calculated one from the Alexandria database"}, "values": {"filled_shells": {"Tl 6s": {"electrons_per_atom": 1.9, "centre_eV": -2.21, "lower_mark_eV": -4.5, "upper_mark_eV": -0.2}, "Tl 6p": {"electrons_per_atom": 0.4, "centre_eV": -2.85, "lower_mark_eV": -4.9, "upper_mark_eV": -1.1}, "Np 6d": {"electrons_per_atom": 1.6, "centre_eV": -3.45, "lower_mark_eV": -4.4, "upper_mark_eV": -2.0}, "Np 5f": {"electrons_per_atom": 3.7, "centre_eV": -1.5, "lower_mark_eV": -3.2, "upper_mark_eV": -0.1}, "V 3d": {"electrons_per_atom": 2.9, "centre_eV": -3.32, "lower_mark_eV": -4.3, "upper_mark_eV": -2.0}, "O 2p": {"electrons_per_atom": 4.6, "centre_eV": -2.47, "lower_mark_eV": -4.0, "upper_mark_eV": -0.9}}, "shares_within_0.3_eV_of_the_valence_band_top_percent": {"Np 5f": 49, "O 2p": 32, "Tl 6s": 14, "V 3d": 1, "the rest": 3}, "shares_within_0.3_eV_of_the_conduction_band_bottom_percent": {"Np 5f": 82, "O 2p": 8, "V 3d": 7, "the rest": 2}, "shares_of_the_highest_filled_state_percent": {"Np 5f": 54, "O 2p": 34, "Tl 6s": 11, "V 3d": 1, "the rest": 1}, "shares_of_the_lowest_empty_state_percent": {"Np 5f": 88, "V 3d": 7, "O 2p": 2, "the rest": 2}, "other_spins_edge_below_the_valence_band_top_eV": 0.05, "other_spins_edge_above_the_conduction_band_bottom_eV": 0.46, "top_and_bottom_have_opposite_spins": false}, "ground_state": {"method": "r²SCAN+U", "program": "dft", "energy_above_hull_meV_per_atom": 20, "magnetic_order": "ferromagnetic", "kind_of_order_is_decided_in_this_method": false}, "notes_on_the_results": {"notes": ["The remaining notes are on the crystal's structure and ground state.", "The magnetic order is undecided, since the lowest states are too close to rank with confidence.", "The gap depends on the order: in r²SCAN+U and on the same k-points, another state, with opposed spins and no net moment, has a gap that is 0.09 eV wider.", "The electrons with a U may settle in several states, and this is the lowest that a search found in this cell."]}, "run_times": {"this_property": ["r²SCAN+U single point with density of states (9 atoms, 180 k-points, 1,440-point k-mesh for the density of states, spin-polarised): 2.6 min on 16 vCPUs (Intel Xeon)."]}}